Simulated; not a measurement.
{"formula": "C16H28CuN2O10S4", "space_group": "P-1", "property": "effective masses", "method": {"name": "r²SCAN+rVV10 without spin–orbit coupling or phonons, as the bare bands' conductivity masses, averaged over each edge's carriers at 300 K", "program": "The DFT code and BoltzTraP2 26.3.1"}, "notes": ["A carrier's mass is the harmonic mean over directions.", "The distance to the next band is the least at one k-point, among the states within 0.1 eV of the edge.", "A density-of-states mass is that of one band with both spins which would hold as many carriers.", "The moments are held in their order, which a real crystal may have lost at 300 K. Another order, even of nearly the same energy, can halve or double a heavy mass.", "Values are capped at 50 mₑ. A heavier mass is only rough, and the interpolation's noise can make it far too light.", "Coordinates of k are in the reciprocal axes of the conventional cell.", "The remaining notes are on the crystal's structure and ground state.", "Without a U, the gap in r²SCAN+rVV10 of a compound with moments on an open d shell can be several times too narrow.", "r²SCAN+rVV10 can choose the wrong magnetic order, or give one to a crystal that really has none."], "caution": "Some of these results are doubtful; see the notes after them.", "structure": {"cell": {"a": 5.978, "b": 8.368, "c": 12.466, "alpha": 104.36, "beta": 95.11, "gamma": 107.19}, "sites": [["N", "2i", 0.2644, 0.3694, 0.817], ["H", "2i", -0.0088, 0.4361, 0.7433], ["H", "2i", -0.0077, 0.0589, 0.6737], ["H", "2i", 0.0015, 0.6614, 0.6465], ["H", "2i", 0.0985, 0.7177, 0.1801], ["H", "2i", 0.1045, 0.3456, 0.5539], ["H", "2i", 0.1044, 0.1312, 0.4962], ["H", "2i", 0.2188, 0.8684, 0.3876], ["H", "2i", 0.2036, 0.8261, 0.7302], ["H", "2i", 0.3, 0.4685, 0.8922], ["H", "2i", 0.2941, 0.2651, 0.8392], ["H", "2i", 0.3399, 0.7448, 0.5825], ["H", "2i", 0.384, 0.5376, 0.207], ["H", "2i", 0.417, 0.547, 0.7301], ["H", "2i", 0.4189, 0.1696, 0.651], ["Cu", "1a", 0, 0, 0], ["C", "2i", 0.0334, 0.8272, 0.3472], ["C", "2i", 0.0136, 0.3193, 0.7601], ["C", "2i", 0.134, 0.233, 0.5748], ["C", "2i", 0.3095, 0.7589, 0.0248], ["C", "2i", 0.3923, 0.2864, 0.6344], ["C", "2i", 0.434, 0.657, 0.4407], ["C", "2i", 0.4399, 0.9323, 0.1186], ["C", "2i", 0.4389, 0.4289, 0.7447], ["O", "2i", 0.1721, 0.7187, 0.6697], ["O", "2i", 0.2829, 0.5124, 0.4165], ["O", "2i", 0.3677, 0.0563, 0.8284], ["O", "2i", 0.4045, 0.6453, 0.0142], ["O", "2i", 0.4621, 0.7818, 0.5338], ["S", "2i", 0.0422, 0.7319, 0.9471], ["S", "2i", 0.3105, 0.0913, 0.1455]], "relaxed_in": "r²SCAN+rVV10", "starting_structure": "a measured one from the Crystallography Open Database"}, "values": {"electron_mass_mₑ": 1.9, "electron_masses_by_direction_mₑ": {"at 8° from a": 0.85, "at 19° from the normal to the ac plane": 2.6, "normal to the ab plane": "over 50"}, "electron_density_of_states_mass_mₑ": 2.8, "effective_density_of_conduction_states_at_300_K_per_cm3": 1.2e+20, "conduction_bottom_at": "zone-boundary point k = (0.5, −0.5, 0)", "distance_to_the_next_conduction_band_of_its_spin_eV": 0.28, "distance_to_the_conduction_bottom_of_the_other_spin_eV": 0.0, "hole_mass_mₑ": 24, "hole_masses_by_direction_mₑ": {"at 3° from b": 9.4, "at 10° from the normal to the bc plane": "over 50", "normal to the ab plane": "over 50"}, "hole_density_of_states_mass_mₑ": 7.7, "effective_density_of_valence_states_at_300_K_per_cm3": 5.4e+20, "valence_top_at": "zone-boundary point k = (0, 0.5, 0)", "distance_to_the_next_valence_band_of_its_spin_eV": 1.62, "distance_to_the_valence_top_of_the_other_spin_eV": 1.53}, "ground_state": {"method": "r²SCAN+rVV10", "program": "dft", "energy_above_hull_meV_per_atom": 136, "magnetic_order": "ferromagnetic", "kind_of_order_is_decided_in_this_method": false}, "notes_on_the_results": {"notes": ["Electrons, whose edge lies at the zone-boundary point k = (0.5, −0.5, 0): 0.85 mₑ at 8° from a, 2.58 at 19° from the normal to the ac plane and 12000 normal to the ab plane, with a harmonic mean of 1.91. Their density-of-states mass, that of one band with both spins which would hold as many carriers as all their valleys do, is 2.80 mₑ. At the edge's own wavevector, the next band of its spin lies 0.90 eV higher. Among the states within 0.1 eV of the edge, that vertical distance falls to about 0.28 eV. The other spin's edge lies at about the same level.", "Holes, whose edge lies at the zone-boundary point k = (0, 0.5, 0): 9.44 mₑ at 3° from b, 60 at 10° from the normal to the bc plane and 9600 normal to the ab plane, with a harmonic mean of 24.4. Their density-of-states mass, that of one band with both spins which would hold as many carriers as all their valleys do, is 7.73 mₑ. At the edge's own wavevector, the next band of its spin lies 1.75 eV lower. Among the states within 0.1 eV of the edge, that vertical distance falls to about 1.62 eV. The other spin's edge lies about 1.53 eV lower.", "The gap of these bands, 0.51 eV, is well under HSE06's, 1.59, but HSE06 can overstate the gaps of such compounds, so either may be the nearer.", "The remaining notes are on the crystal's structure and ground state.", "Its volume ends 6% smaller than in the measured structure from which it began. The calculation leaves out thermal and zero-point expansion.", "The magnetic order is undecided, since the lowest states are too close to rank with confidence."], "on_the_method": {"known_error": "We have no test on magnets or on crystals of molecules or on bands as narrow as its holes', whose masses depend strongly on the functional, and whose real carriers often hop as small polarons."}}, "run_times": {"this_property": ["r²SCAN+rVV10 single point with band energies, 6 runs (61 atoms, 96 k-points, spin-polarised): from 86 s (bands at 1 k-point) to 6.8 min (bands at 320 k-points) on 16 vCPUs, summing to 19 min.", "BoltzTraP2, band interpolation and Boltzmann transport (61 atoms, 4 bands, 511 irreducible k-points): 3 s on 4 vCPUs (AMD EPYC).", "Together these used 5.1 vCPU-hours."]}}